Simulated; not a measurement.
{"formula": "MnScInTe3", "space_group": "Pnma", "property": "altermagnetism and spin splitting", "method": {"name": "r²SCAN+rVV10", "program": "dft", "known_error": "Its classing of a given order agreed with a second analysis for all 137 antiferromagnets in our tests, so it is as sure as the calculated order and structure."}, "notes": ["In the calculated order, spins are opposed in all of the Mn–Mn pairs at 3.08 Å and in none at 4.23 Å. The real crystal's pattern can be another.", "The values leave out spin–orbit coupling.", "The remaining notes are on the crystal's structure and ground state.", "Without a U, the gap in r²SCAN+rVV10 of a compound with moments on an open d shell can be several times too narrow.", "r²SCAN+rVV10 can choose the wrong magnetic order, or give one to a crystal that really has none."], "structure": {"cell": {"a": 14.909, "b": 4.231, "c": 11.41}, "sites": [["Mn", "4c", 0.022, 0.25, 0.094], ["Sc", "4c", 0.4761, 0.25, 0.8461], ["In", "4c", 0.2613, 0.25, 0.5452], ["Te", "4c", 0.0915, 0.25, 0.8748], ["Te", "4c", 0.1469, 0.25, 0.2648], ["Te", "4c", 0.3997, 0.25, 0.0764]], "relaxed_in": "r²SCAN+rVV10", "starting_structure": "a calculated one from the Open Quantum Materials Database"}, "values": {"is_altermagnet": false, "largest_spin_moment_within_a_sphere_μB": 4.21, "best_other_order_less_best_altermagnet_meV_per_magnetic_atom": -133}, "ground_state": {"method": "r²SCAN+rVV10", "program": "dft", "energy_above_hull_meV_per_atom": 39, "magnetic_order": "antiferromagnetic"}, "notes_on_the_results": {"notes": ["It isn't an altermagnet, since an inversion takes one spin's atoms to the other's, which makes the two spins' bands the same at every k-point. Of the orders that were searched, the best altermagnet lies 133 meV per Mn higher. That compares the best order of each sort on the structure and k-points of the search's rougher runs, and so leaves out what each gains by relaxing."]}}